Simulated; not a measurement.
{"formula": "K4PbNp3O12", "space_group": "Im-3m", "property": "relaxed structure and formation energy", "method": {"name": "r²SCAN+U (U = 1 eV on Np)", "program": "dft", "known_error": "On 18 oxides and halides of Np and Pu in our tests, each left out of the fit of its elements' energies, it missed measured formation enthalpies by 0.04 eV per atom on average, but, partly against estimated enthalpies, it put some halides 0.05 to 0.27 too low."}, "notes": ["A learned potential took the relaxation's first steps, and DFT finished it. No distortion of lower symmetry was looked for, except any that an order of spins or orbitals brings, so the crystal may be unstable against one.", "The values with spin–orbit coupling rest on a further run, with no atom moved and the spins started along c. All the others leave it out. Without spin–orbit coupling, the formation energy of a compound of Pb or Bi is probably too low.", "The hull is built from a list of measured and predicted phases of these elements, in the same method. Most of those were relaxed by a learned potential and then loosely by DFT, which in a few left the potential's cell as it was.", "The energies of the metals with a U, and of O₂, F₂ and Cl₂, each have a shift that is fitted to measured formation enthalpies.", "A label such as O1 counts that element's sites, in the structure's order.", "The formation energy is relative to bcc K, fcc Pb, Np's fitted energy and O₂'s fitted energy.", "Our list of phases has no other structure of this formula, so none was compared.", "The moments on neptunium are the spins alone, without the orbital moment, which opposes the spin and is usually as large or larger. The real moments on neptunium, and their order, may be quite different, or they may vanish.", "Neptunium has no stable isotope, so this crystal is radioactive.", "The formation energy isn't corrected for spin–orbit coupling.", "In our tests on NpO₂ and PuO₂, the gap in r²SCAN+U was 0.9 to 1.4 eV too narrow (against the measured gaps in McCleskey et al., J. Appl. Phys. 113, 013515, 2013).", "With spin–orbit coupling a gap in r²SCAN+U is usually too narrow, so it needn't be nearer the real one than the gap without.", "r²SCAN+U can choose the wrong magnetic order, or give one to a crystal that really has none."], "caution": "Some of these results are doubtful; see the notes after them.", "structure": {"cell": {"a": 8.655}, "sites": [["K", "8c", 0.25, 0.25, 0.25], ["Pb", "2a", 0, 0, 0], ["Np", "6b", 0, 0.5, 0.5], ["O", "12d", 0.25, 0, 0.5], ["O", "12e", 0.2795, 0, 0]], "relaxed_in": "r²SCAN+U (U = 1 eV on Np)", "before_relaxation": {"source": "a calculated one from the Alexandria database", "space_group": "Im-3m", "cell": {"a": 8.738}, "sites": [["K", "8c", 0.25, 0.25, 0.25], ["Pb", "2a", 0, 0, 0], ["Np", "6b", 0, 0.5, 0.5], ["O", "12d", 0.25, 0, 0.5], ["O", "12e", 0.2794, 0, 0]]}}, "values": {"formation_energy_eV_per_atom": -2.614, "energy_above_hull_meV_per_atom": 1, "band_gap_eV": 1.85, "density_g_per_cm3": 6.49, "volume_Å3_per_atom": 16.21, "magnetic_order": "antiferromagnetic", "kind_of_order_is_decided_in_this_method": true, "net_moment_μB_per_formula_unit": 0.0, "band_gap_with_spin_orbit_eV": 1.31, "dimensions_of_bonding": 3, "is_polar": false, "nearest_neighbours_Å": {"Np–O": 1.91, "Pb–O": 2.42, "K–O": 3.06}, "neighbours": {"K": "12 O (6 at 3.06 and 6 at 3.07 Å) [KO₁₂ cuboctahedron]", "Pb": "6 O at 2.42 Å [PbO₆ octahedron]", "Np": "6 O (2 at 1.91 and 4 at 2.16 Å, the nearest two 180° apart) [NpO₆ octahedron, uneven bonds]", "O1": "2 Np at 2.16 Å (180° apart) and 4 K at 3.06 Å", "O2": "1 Np at 1.91 Å, 1 Pb at 2.42 Å and 4 K at 3.07 Å"}, "shortest_distances_of_other_pairs_Å": {"K–Pb": 3.75, "K–Np": 3.75}, "lowest_mixture_of_other_formulas": [{"formula": "K2Np2O7", "space_group": "Imma", "share_of_atoms": 0.55, "formation_energy_eV_per_atom": -2.816, "structure_is_from": "Alexandria"}, {"formula": "K2NpO4", "space_group": "I4/mmm", "share_of_atoms": 0.35, "formation_energy_eV_per_atom": -2.67, "structure_is_from": "the Materials Project"}, {"formula": "PbO", "space_group": "P4/nmm", "share_of_atoms": 0.1, "formation_energy_eV_per_atom": -1.322, "structure_is_from": "the Materials Project"}], "energy_above_that_mixture_meV_per_atom": 1}, "notes_on_the_results": {"notes": ["Through its 6 O, Pb shares corners with 6 Np. Through its 6 O, Np shares corners with 2 Pb and 4 Np (Np–O–Np 180°). That count leaves out K.", "Occupations of the f shells' natural orbitals, out of 1 for each spin, with U = 1 eV on Np: Np, majority 1.00, 0.51, 0.29 × 2, 0.15 × 2, 0.10 and minority 0.42, 0.21 × 2, 0.14 × 2, 0.10, 0.00. These 5f orbitals are found without spin–orbit coupling, which would mix them, so the real states are combinations of them.", "The electrons with a U may settle in several states, and this is the lowest that a search found in this cell.", "Whether the band gap is direct is left open, since the calculated cell, of 40 atoms, is nearly 8 copies of a smaller one, whose bands it folds together.", "Its band edges weren't searched for again with spin–orbit coupling, so its gap with that may be too wide."]}, "run_times": {"relaxation_and_ground_state": ["The learned potential PET-OMat, first guess at the structure, which DFT may not use (20 atoms): 11 s on 4 vCPUs (AMD EPYC).", "r²SCAN+U single point, 12 runs: from 18 s (20 atoms, 3×3×3 k-mesh, light settings) to 2.4 min (40 atoms, 16 k-points, spin-polarised, light settings) on 4 vCPUs (Intel Xeon), summing to 12 min.", "r²SCAN+U single point, 2 runs (spin-polarised): 24 s (20 atoms, 3×3×3 k-mesh) and 58 s (40 atoms, 54 k-points) on 16 vCPUs (Intel Xeon).", "r²SCAN+U search for the lowest filling of the orbitals, 2 runs (spin-polarised, light settings): 38 s (40 atoms, 4 k-points) and 2.3 min (20 atoms, 2×2×2 k-mesh) on 4 vCPUs (Intel Xeon).", "r²SCAN+U relaxation (20 atoms, 3×3×3 k-mesh, spin-polarised, 3 steps): 81 s on 4 vCPUs (Intel Xeon).", "r²SCAN+U single point with band energies, 4 runs (40 atoms, spin-polarised): from 24 s (3×3×3 k-mesh, bands at 11 k-points) to 90 s (54 k-points, bands at 26 k-points) on 16 vCPUs, summing to 4.0 min.", "r²SCAN+U+SOC single point with band energies (40 atoms, 3×3×3 k-mesh, bands at 11 k-points): 16 min on 16 vCPUs (Intel Xeon).", "Together these used 6.9 vCPU-hours."]}}